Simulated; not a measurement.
{"formula": "K2Mn2C12O12·2H2O", "space_group": "P2_1/c", "property": "magnetic ground state among collinear orders", "method": {"name": "r²SCAN+rVV10", "program": "dft", "known_error": "On insulators without a U in our tests, it told rightly whether a magnet has a net moment or is an antiferromagnet in 124 of 135, missed measured ordered moments by 0.4 μB on average, and gave an order to 9 of 22 that really have none. Its competing phases and elements may have used any of our builds. Put on one zero, their energies agreed within 0.13 meV per atom in nine of ten, but about one magnetic run in fifty ended in another state."}, "notes": ["The moments are spins alone, and a site's is that within a sphere whose radius is about 0.4 of its atom's shortest bond.", "Without a U, the gap in r²SCAN+rVV10 of a compound with moments on an open d shell can be several times too narrow."], "caution": "Some of these results are doubtful; see the notes after them.", "values": {"magnetic_order": "antiferromagnetic", "kind_of_order_is_decided_in_this_method": true, "net_moment_μB_per_formula_unit": 0.0, "site_moments_μB": {"Mn": [4.11, -4.11]}, "list_of_orders": [{"order": "the ground state's order (spins opposed in all of the Mn–Mn pairs at 4.73 Å, all at 5.58 Å and all at 6.46 Å)", "energy_meV_per_magnetic_atom": -4.7}, {"order": "spins opposed in all of the Mn–Mn pairs at 4.73 Å, all at 5.58 Å and none at 6.46 Å", "energy_meV_per_magnetic_atom": -4.5}, {"order": "spins opposed in all of the Mn–Mn pairs at 4.73 Å, half at 5.58 Å and none at 6.46 Å", "energy_meV_per_magnetic_atom": -3.6}, {"order": "spins opposed in all of the Mn–Mn pairs at 4.73 Å, half at 5.58 Å and all at 6.46 Å", "energy_meV_per_magnetic_atom": -3.4}, {"order": "parallel spins", "energy_meV_per_magnetic_atom": 0}]}, "structure": {"cell": {"a": 8.354, "b": 10.812, "c": 9.303, "beta": 118.49}, "sites": [["K", "4e", 0.1153, 0.1746, 0.1238], ["Mn", "4e", 0.4161, 0.5967, 0.6825], ["H", "4e", 0.3724, 0.1132, 0.4796], ["H", "4e", 0.4154, 0.2522, 0.524], ["C", "4e", 0.0529, 0.5618, 0.9], ["C", "4e", 0.1162, 0.6167, 0.7872], ["C", "4e", 0.1212, 0.0108, 0.6685], ["C", "4e", 0.173, 0.5536, 0.0674], ["C", "4e", 0.2441, 0.0314, 0.8487], ["C", "4e", 0.3443, 0.6286, 0.1325], ["O", "4e", 0.0355, 0.7067, 0.7002], ["O", "4e", 0.2051, 0.522, 0.4479], ["O", "4e", 0.2473, 0.5557, 0.7873], ["O", "4e", 0.3242, 0.7346, 0.0702], ["O", "4e", 0.3733, 0.1074, 0.8873], ["O", "4e", 0.3879, 0.1744, 0.5615], ["O", "4e", 0.4938, 0.587, 0.2417]], "relaxed_in": "r²SCAN+rVV10", "starting_structure": "a measured one from the Crystallography Open Database"}, "ground_state": {"method": "r²SCAN+rVV10", "program": "dft", "energy_above_hull_meV_per_atom": 127}, "notes_on_the_results": {"notes": ["By their coarse meshes of k-points, the list's energies can be several meV off.", "Spins are opposed in all of the Mn–Mn pairs at 4.73 Å and in all at 5.58 Å. The spins form alternating (100) layers, 1.2 to 6.1 Å apart.", "This is the lowest state found from 13 collinear starts. The list's distances and energies, per Mn, are from rougher runs with fewer k-points, on the structure relaxed from parallel spins. With the full k-points, and relaxed only where that promised a gain, this state lies 4.6 meV per Mn below parallel spins. Relaxing this order promised next to no gain, so its structure is the one to which the parallel start relaxed. The list leaves out further states, from −2.7 up."]}}